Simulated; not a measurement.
{"material": "amorphous HfAl₂O₅", "defect": "Co in place of Hf", "method": "These results are calculated by density functional theory, in the hybrid HSE06 unless a key names another functional. The film is modelled by 6 periodic cells, with no surface, which were chosen from 8 for a low energy and a wide gap. First the learned potential PET-MAD-S 1.6 quenched them from the melt at about 70 K/ps, with springs to keep hot anions from pairing. r²SCAN then aged each by keeping whichever of over 100 local disturbances lowered it, and r²SCAN+rVV10 relaxed it to zero stress. Plain r²SCAN then relaxed its atoms once more. Each site is a random Hf atom of a cell. The film only relaxes about the defect, and isn't melted or annealed with it, so an impurity that was there during growth may be bonded otherwise. Our plane-wave PAW DFT code relaxed each charge at fixed volume and spin, first in r²SCAN (500 eV) from distorted starts and from the neighbouring charges' structures, and then in HSE06 (450 eV) from the best of those, at the k-point (¼, ¼, ¼), with Γ too for the band edges. Spin–orbit coupling and zero-point motion are left out. Charged cells have Kumagai and Oba's correction, and vertical levels that of Gake et al., both in our own code, with the film's dielectric constants from perturbation theory in r²SCAN, at Γ in one to three of its cells.", "known_error": "In our tests, mostly on vacancies, H and main-group guests in oxides and nitrides, a site's thermodynamic level in HSE06 moved by 0.05 eV in VASP at the same structures (root mean square), by 0.2 in a cell four times as large, and by 0.2 with 60% more starts, which moved a mean of six sites by 0.1. Most hardly moved, and a few by 1 eV or more. Those starts moved HSE06's vertical levels by 0.4 eV, and formation energies in both HSE06 and r²SCAN by 0.2, apart from two sites in Si₃N₄. Where we compared them, HSE06's gaps of such cells lay from about 1.5 eV under measured ones (SiO₂ and AlN) to about 1 over (Nb₂O₅), so whether a level near an edge is in a real film's gap isn't settled.", "check_against_measurements": "In HSE06, eleven vertical levels in amorphous oxides were 0.9 eV from measured absorption, photoemission and detrapping energies (root mean square), which misses our bar of 0.6, though an absorption also has the attraction that these leave out. The error in a change was 1.2 eV, against 2.1 for predicting none. HSE06's thermodynamic levels in two silicate glasses failed against redox potentials in melts: under 80% of pairs were in order, and changes were worse than predicting none. A melt compensates each charge and these cells don't, and the errors follow the defect's charge, by about 1 eV for each unit.", "definitions": "A level is the Fermi level at which two relaxed charges are equal in energy, whatever barrier lies between them. A vertical level keeps the atoms of its first charge, and has no attraction between electron and hole. Each method's edges are its own highest filled and lowest empty levels of the same cell with nothing added. They can be tail states, and they and the film's own traps can lie on the miscoordinated atoms that a fast quench leaves. U is the level at which a charge gains an electron less that at which it loses one. It is given only at sites where every carrier is on or beside the defect, and the spin on the Co changes in both steps with no bond between anions made or broken, so its mean needn't be the difference of the mean levels. A carrier counts as spread if under about half of it lies in a sphere of 15 atoms' volume. So small a cell can't hold a shallow, hydrogen-like state. A state with no unpaired electron is spin-restricted. Each method has its own state of each charge, which is the lowest that it found, except that one with a spread carrier has to be 0.7 eV lower to count, and one with a carrier trapped elsewhere 0.5 eV. Charges that weren't tried can be lower, as the film itself can trap further carriers. A bond is any contact within 0.45 Å of the covalent radii's sum that no third atom bridges at over 80°. Formation energies have the Fermi level at the method's own valence edge, and exchange atoms with fcc Co and hcp Hf. They leave out what the glass itself gained, where undoing the defect shows a gain. If the Co held all the change, its formal valence would be the charge plus 4. An atom's spin or share is that in its Voronoi cell.", "charges_tried": ["+1", "0", "−1", "−2", "−3"], "site": "1 of 6", "place_angstrom": [0.49, 6.99, 10.68], "bonds_of_the_Hf_that_was_there_in_r2scan": "O at 2.04, O at 2.08, O at 2.10, O at 2.13, O at 2.14, O at 2.20, O at 2.69, O at 2.80 Å", "the_host_cells_atoms_by_number_of_bonds_in_r2scan": {"Al": {"4": 7, "5": 19, "6": 2}, "Hf": {"5": 1, "6": 4, "7": 8, "8": 1}, "O": {"2": 2, "3": 48, "4": 20}}, "structure_before_relaxing_made_from_the_r2scan_host": {"lattice_angstrom": [[10.701, 0.429, -0.087], [0.432, 10.55, 0.058], [-0.091, 0.06, 11.03]], "positions_angstrom": {"Al1": [8.18, 1.33, 3.96], "Al2": [1.84, 8.14, 5.42], "Al3": [6.03, 7.65, 1.26], "Al4": [7.5, 6.1, 3.25], "Al5": [4.05, 1.26, 1.24], "Al6": [1.04, 1.0, 4.58], "Al7": [5.02, 3.07, 10.17], "Al8": [5.67, 1.06, 7.17], "Al9": [3.54, 5.79, 11.49], "Al10": [9.41, 4.62, 0.32], "Al11": [4.93, 4.91, 3.36], "Al12": [7.87, 7.43, 9.69], "Al13": [9.04, 1.75, 6.68], "Al14": [6.92, 3.25, 7.72], "Al15": [5.75, 8.58, 8.24], "Al16": [3.57, 0.97, 8.9], "Al17": [7.53, 7.32, 6.59], "Al18": [1.52, 2.68, 6.97], "Al19": [4.56, 9.72, 5.93], "Al20": [3.55, 9.8, 3.42], "Al21": [8.38, 9.15, 2.15], "Al22": [6.75, 5.09, 10.49], "Al23": [5.56, 7.41, 4.66], "Al24": [1.27, 4.99, 5.55], "Al25": [7.17, 3.0, 2.05], "Al26": [10.53, 2.21, 2.16], "Al27": [9.54, 9.46, 4.95], "Al28": [5.02, 1.67, 4.08], "Hf29": [1.59, 10.29, 7.63], "Hf30": [3.28, 8.94, -0.15], "Hf31": [6.68, 10.73, 10.71], "Hf32": [8.6, 4.65, 5.59], "Hf33": [10.26, 10.85, 10.45], "Hf34": [10.01, 4.77, 8.39], "Hf35": [0.98, 8.99, 2.26], "Hf36": [10.34, 6.63, 2.71], "Hf37": [1.98, 3.88, 2.41], "Hf38": [4.54, 4.37, 6.23], "Hf39": [2.85, 7.07, 8.22], "Hf40": [10.35, 7.93, 7.48], "Hf41": [1.39, 2.87, 10.62], "O42": [7.77, 4.12, 0.75], "O43": [2.21, -0.12, 9.38], "O44": [5.91, 6.91, 2.87], "O45": [2.28, 8.47, 3.8], "O46": [3.92, 5.57, 7.66], "O47": [8.78, 2.19, 2.43], "O48": [4.36, 7.45, 0.81], "O49": [1.09, 3.23, 8.57], "O50": [11.25, 6.41, 8.71], "O51": [6.91, 9.18, 9.52], "O52": [6.84, 9.27, 1.28], "O53": [7.34, 1.5, 7.35], "O54": [7.25, 6.62, 4.98], "O55": [9.96, 6.26, 0.68], "O56": [0.4, 1.39, 6.24], "O57": [4.9, 4.82, 10.82], "O58": [1.22, 8.4, 8.51], "O59": [2.63, 2.28, 1.32], "O60": [0.47, 9.01, 6.15], "O61": [5.11, 2.75, 7.21], "O62": [5.61, 2.14, 0.77], "O63": [2.95, 10.68, 4.95], "O64": [8.56, 2.8, 5.08], "O65": [6.7, 4.52, 6.45], "O66": [4.15, 0.7, 2.89], "O67": [4.6, 5.9, 4.83], "O68": [1.1, 2.42, 3.57], "O69": [1.18, 7.02, 1.69], "O70": [2.02, 4.62, 0.33], "O71": [8.42, 10.05, 3.61], "O72": [3.07, 8.68, 6.64], "O73": [6.48, 3.74, 9.33], "O74": [4.26, 8.16, 9.1], "O75": [5.04, 10.22, 7.71], "O76": [9.79, 9.53, 1.17], "O77": [8.03, 0.95, 10.65], "O78": [5.19, 0.65, 5.5], "O79": [3.66, 5.06, 2.17], "O80": [6.91, 6.78, 0.01], "O81": [4.58, 10.53, 11.15], "O82": [8.78, 3.42, 7.53], "O83": [1.17, 5.21, 3.82], "O84": [10.11, 3.74, 10.13], "O85": [3.32, 2.5, 9.88], "O86": [9.06, 6.25, 7.04], "O87": [5.36, 1.34, 9.22], "O88": [10.69, 4.52, 6.23], "O89": [0.11, 0.19, 3.27], "O90": [10.96, 1.52, 0.46], "O91": [6.58, 1.87, 3.36], "O92": [1.4, 6.61, 6.29], "O93": [8.47, 5.59, 9.7], "O94": [8.94, 0.54, 5.42], "O95": [8.76, 8.59, 6.32], "O96": [2.52, 6.86, 10.29], "O97": [2.85, 9.69, 1.76], "O98": [2.57, 1.3, 7.43], "O99": [10.47, 8.35, 3.78], "O100": [6.9, 7.16, 8.23], "O101": [4.43, 3.36, 4.22], "O102": [6.62, 4.52, 2.99], "O103": [9.51, 8.24, 9.44], "O104": [2.5, 3.84, 6.05], "O105": [8.4, 7.4, 2.43], "O106": [5.84, 8.25, 6.37], "O107": [10.1, 0.73, 8.36], "O108": [1.08, 8.97, 11.05], "O109": [10.76, 3.94, 1.51], "O110": [9.09, 5.32, 3.73], "O111": [4.79, 8.92, 4.29], "Co112": [0.49, 6.99, 10.68]}}, "gap_in_hse06_ev": 5.98, "gap_in_r2scan_ev": 4.72, "levels": [{"charges": "+1/0", "above_valence_edge_in_hse06_ev": 0.99, "below_conduction_edge_in_hse06_ev": 4.99, "above_valence_edge_in_r2scan_ev": 0.39, "notes_on_hse06": ["Here a carrier lies mainly on the film's atoms beyond the defect's first neighbours at charge +1 and 0, in a trap that the film has anyway or that the defect made."]}, {"charges": "0/−1", "above_valence_edge_in_hse06_ev": 1.29, "below_conduction_edge_in_hse06_ev": 4.69, "above_valence_edge_in_r2scan_ev": 0.67, "notes_on_hse06": ["Here a carrier lies mainly on the film's atoms beyond the defect's first neighbours at charge 0, in a trap that the film has anyway or that the defect made."]}, {"charges": "−1/−2", "above_valence_edge_in_hse06_ev": 2.2, "below_conduction_edge_in_hse06_ev": 3.78, "above_valence_edge_in_r2scan_ev": 1.81}, {"charges": "−2/−3", "above_valence_edge_in_hse06_ev": 5.3, "below_conduction_edge_in_hse06_ev": 0.68, "above_valence_edge_in_r2scan_ev": 4.06}], "vertical_levels": [{"from_charge": "−1", "to_charge": "−2", "above_valence_edge_in_hse06_ev": 3.28, "below_conduction_edge_in_hse06_ev": 2.7}, {"from_charge": "−2", "to_charge": "−1", "above_valence_edge_in_hse06_ev": 1.04, "below_conduction_edge_in_hse06_ev": 4.94}, {"from_charge": "−2", "to_charge": "−3", "above_valence_edge_in_hse06_ev": 6.75, "below_conduction_edge_in_hse06_ev": -0.77, "notes_on_hse06": ["Here it lies within the conduction band."]}, {"from_charge": "−3", "to_charge": "−2", "above_valence_edge_in_hse06_ev": 3.59, "below_conduction_edge_in_hse06_ev": 2.39}], "u_by_charge_in_hse06_ev": {"−2": 3.1}, "states_in_hse06": [{"charge": "+1", "unpaired_electrons": 2, "carriers": "some trapped elsewhere in the film", "lowest_of_the_charges_tried_at_fermi_levels": "below 0.99 eV", "formation_energy_in_r2scan_ev": 8.83, "correction_included_in_hse06_ev": -0.01, "bonds_of_the_added_Co": "O at 1.82, O at 1.88, O at 1.93, O at 2.12, O at 2.22 Å", "atoms_with_most_spin": [{"atom": "Co112", "spin": 3.17}, {"atom": "O64", "spin": -0.82, "from_the_added_atom_angstrom": 6.7, "bonds": "Al at 1.88, Hf at 2.09 Å"}, {"atom": "O63", "spin": -0.65, "from_the_added_atom_angstrom": 6.4, "bonds": "Al at 1.79, Al at 1.81 Å"}, {"atom": "O45", "spin": -0.31, "from_the_added_atom_angstrom": 4.5, "bonds": "Al at 1.72, Al at 1.89, Hf at 2.13 Å"}], "other_minima": [{"uncorrected_energy_over_this_in_hse06_ev": 0.0, "unpaired_electrons": 4}, {"uncorrected_energy_over_this_in_hse06_ev": 0.25, "unpaired_electrons": 2}, {"uncorrected_energy_over_this_in_hse06_ev": 0.41, "unpaired_electrons": 4}, {"uncorrected_energy_over_this_in_hse06_ev": 0.41, "unpaired_electrons": 2}, {"uncorrected_energy_over_this_in_hse06_ev": 0.78, "unpaired_electrons": 2}, {"uncorrected_energy_over_this_in_hse06_ev": 1.03, "unpaired_electrons": 4}, {"uncorrected_energy_over_this_in_hse06_ev": 1.39, "unpaired_electrons": 4, "carriers": "on or beside the defect"}, {"uncorrected_energy_over_this_in_hse06_ev": 1.47, "unpaired_electrons": 2, "carriers": "on or beside the defect"}], "unpaired_electrons_tried_in_either_method": [0, 2, 4], "starts": {"HSE06": 9, "r²SCAN": 16}, "largest_force_ev_per_angstrom": 0.029, "relaxed_positions_of_atoms_that_moved_over_0.15_angstrom": {"Al6": [0.77, 1.08, 4.56], "Al8": [5.5, 1.08, 7.28], "Al13": [8.97, 1.48, 7.12], "Al15": [5.65, 8.45, 8.35], "Al16": [3.54, 0.92, 9.26], "Al18": [1.81, 2.58, 7.09], "Al19": [4.74, 9.58, 5.99], "Al20": [3.66, 9.83, 3.3], "Al26": [10.43, 2.13, 2.02], "Al27": [9.56, 9.58, 5.05], "Hf29": [1.74, 10.28, 7.63], "Hf30": [3.18, 8.82, -0.19], "Hf33": [10.24, 10.5, 10.37], "Hf36": [10.34, 6.7, 2.84], "Hf39": [2.64, 6.84, 8.31], "Hf40": [10.27, 8.05, 7.65], "Hf41": [1.29, 2.77, 10.65], "O43": [2.03, -0.06, 9.52], "O45": [2.25, 8.73, 3.9], "O47": [8.68, 2.11, 2.23], "O51": [6.72, 9.06, 9.7], "O55": [10.12, 6.22, 0.78], "O56": [0.69, 1.38, 6.3], "O63": [2.76, 10.75, 4.56], "O64": [8.91, 2.9, 4.62], "O68": [0.93, 2.42, 3.5], "O69": [1.29, 7.03, 1.98], "O72": [3.05, 8.98, 6.53], "O74": [4.06, 8.12, 9.05], "O75": [5.22, 10.05, 7.72], "O77": [8.06, 0.76, 10.48], "O78": [5.02, 0.67, 5.54], "O81": [4.49, 10.59, 11.03], "O82": [8.81, 3.32, 7.38], "O85": [3.33, 2.52, 10.07], "O89": [-0.13, 0.2, 3.28], "O90": [10.91, 1.32, 0.41], "O92": [1.6, 6.63, 6.25], "O94": [8.96, 0.79, 5.48], "O96": [2.53, 6.71, 10.38], "O98": [2.83, 1.23, 7.61], "O103": [9.35, 8.5, 9.36], "O106": [5.79, 8.09, 6.31], "O108": [1.05, 8.69, 11.11], "O109": [10.76, 3.79, 1.34], "Co112": [0.84, 6.58, 11.18]}}, {"charge": "0", "unpaired_electrons": 5, "carriers": "some trapped elsewhere in the film", "lowest_of_the_charges_tried_at_fermi_levels": "above 0.99 eV and below 1.29 eV", "formation_energy_in_r2scan_ev": 9.22, "bonds_of_the_added_Co": "O at 1.84, O at 1.88, O at 1.92, O at 2.16, O at 2.22 Å", "atoms_with_most_spin": [{"atom": "Co112", "spin": 3.17}, {"atom": "O64", "spin": 0.82, "from_the_added_atom_angstrom": 6.8, "bonds": "Al at 1.88, Hf at 2.07 Å"}, {"atom": "O55", "spin": 0.23, "from_the_added_atom_angstrom": 1.8, "bonds": "Al at 1.79, Co at 1.84, Hf at 2.14 Å"}, {"atom": "O69", "spin": 0.18, "from_the_added_atom_angstrom": 1.9, "bonds": "Co at 1.92, Hf at 2.04, Hf at 2.08 Å"}], "other_minima": [{"uncorrected_energy_over_this_in_hse06_ev": 0.11, "unpaired_electrons": 3}, {"uncorrected_energy_over_this_in_hse06_ev": 0.33, "unpaired_electrons": 1}, {"uncorrected_energy_over_this_in_hse06_ev": 0.53, "unpaired_electrons": 5}, {"uncorrected_energy_over_this_in_hse06_ev": 0.61, "unpaired_electrons": 3, "carriers": "on or beside the defect"}, {"uncorrected_energy_over_this_in_hse06_ev": 0.62, "unpaired_electrons": 1, "carriers": "on or beside the defect"}, {"uncorrected_energy_over_this_in_hse06_ev": 0.83, "unpaired_electrons": 5}], "unpaired_electrons_tried_in_either_method": [1, 3, 5], "starts": {"HSE06": 7, "r²SCAN": 21}, "largest_force_ev_per_angstrom": 0.043, "relaxed_positions_of_atoms_that_moved_over_0.15_angstrom": {"Al13": [9.01, 1.52, 7.09], "Al16": [3.56, 0.89, 9.15], "Al18": [1.7, 2.61, 7.05], "Al27": [9.57, 9.59, 5.03], "Hf33": [10.27, 10.52, 10.39], "Hf39": [2.65, 6.94, 8.25], "Hf40": [10.25, 8.06, 7.65], "O43": [2.05, -0.08, 9.47], "O47": [8.73, 2.12, 2.29], "O51": [6.71, 9.11, 9.62], "O56": [0.59, 1.4, 6.27], "O63": [3.01, 10.8, 4.85], "O64": [8.78, 2.94, 4.67], "O69": [1.27, 6.94, 1.91], "O72": [3.01, 8.82, 6.59], "O74": [4.08, 8.14, 9.06], "O77": [8.08, 0.75, 10.52], "O81": [4.51, 10.57, 11.01], "O90": [10.92, 1.37, 0.39], "O94": [8.89, 0.79, 5.48], "O98": [2.73, 1.27, 7.56], "O103": [9.32, 8.49, 9.35], "O108": [1.07, 8.71, 11.12], "O109": [10.76, 3.8, 1.38], "Co112": [0.81, 6.57, 11.1]}}, {"charge": "−1", "unpaired_electrons": 4, "carriers": "on or beside the defect", "lowest_of_the_charges_tried_at_fermi_levels": "above 1.29 eV and below 2.20 eV", "formation_energy_in_r2scan_ev": 9.9, "correction_included_in_hse06_ev": 0.26, "bonds_of_the_added_Co": "O at 1.84, O at 1.88, O at 1.93, O at 2.15, O at 2.23 Å", "atoms_with_most_spin": [{"atom": "Co112", "spin": 3.17}, {"atom": "O55", "spin": 0.21, "from_the_added_atom_angstrom": 1.8, "bonds": "Al at 1.78, Co at 1.84, Hf at 2.13 Å"}, {"atom": "O69", "spin": 0.18, "from_the_added_atom_angstrom": 1.9, "bonds": "Co at 1.93, Hf at 2.05, Hf at 2.08 Å"}, {"atom": "O96", "spin": 0.15, "from_the_added_atom_angstrom": 1.9, "bonds": "Co at 1.88, Al at 1.88, Hf at 2.12, Hf at 2.27 Å"}], "other_minima": [{"uncorrected_energy_over_this_in_hse06_ev": 0.06, "unpaired_electrons": 2}, {"uncorrected_energy_over_this_in_hse06_ev": 0.36, "unpaired_electrons": 0}, {"uncorrected_energy_over_this_in_hse06_ev": 0.61, "unpaired_electrons": 2, "carriers": "some trapped elsewhere in the film"}, {"uncorrected_energy_over_this_in_hse06_ev": 0.61, "unpaired_electrons": 4, "carriers": "some trapped elsewhere in the film"}], "unpaired_electrons_tried_in_either_method": [0, 2, 4], "starts": {"HSE06": 5, "r²SCAN": 17}, "largest_force_ev_per_angstrom": 0.029, "relaxed_positions_of_atoms_that_moved_over_0.15_angstrom": {"Al5": [3.95, 1.18, 1.15], "Al13": [9.0, 1.57, 7.02], "Al16": [3.53, 0.87, 9.11], "Al18": [1.71, 2.6, 7.04], "Al25": [7.4, 3.16, 2.26], "Hf30": [3.18, 8.82, -0.23], "Hf33": [10.26, 10.54, 10.37], "Hf39": [2.63, 6.95, 8.2], "Hf40": [10.22, 8.05, 7.67], "O43": [2.01, -0.08, 9.44], "O51": [6.66, 9.12, 9.63], "O56": [0.6, 1.4, 6.24], "O62": [5.48, 1.98, 0.61], "O64": [8.23, 2.96, 4.89], "O69": [1.3, 6.94, 1.89], "O74": [4.06, 8.15, 9.03], "O77": [8.07, 0.75, 10.52], "O81": [4.45, 10.52, 10.94], "O90": [10.92, 1.38, 0.37], "O94": [9.0, 0.71, 5.48], "O98": [2.72, 1.24, 7.53], "O103": [9.29, 8.5, 9.38], "O108": [1.06, 8.71, 11.11], "O109": [10.79, 3.82, 1.39], "Co112": [0.83, 6.57, 11.07]}}, {"charge": "−2", "unpaired_electrons": 3, "carriers": "on or beside the defect", "lowest_of_the_charges_tried_at_fermi_levels": "above 2.20 eV and below 5.30 eV", "formation_energy_in_r2scan_ev": 11.7, "correction_included_in_hse06_ev": 0.86, "bonds_of_the_added_Co": "O at 1.98, O at 2.00, O at 2.08, O at 2.19, O at 2.33 Å", "atoms_with_most_spin": [{"atom": "Co112", "spin": 2.74}], "unpaired_electrons_tried_in_either_method": [1, 3], "starts": {"HSE06": 1, "r²SCAN": 13}, "largest_force_ev_per_angstrom": 0.015, "relaxed_positions_of_atoms_that_moved_over_0.15_angstrom": {"Al5": [3.93, 1.15, 1.15], "Al13": [8.99, 1.56, 7.04], "Al16": [3.53, 0.86, 9.11], "Al18": [1.71, 2.59, 7.04], "Al25": [7.42, 3.17, 2.27], "Hf30": [3.16, 8.8, -0.23], "Hf33": [10.28, 10.59, 10.41], "Hf39": [2.63, 6.94, 8.23], "Hf40": [10.23, 8.04, 7.66], "O43": [2.01, -0.08, 9.43], "O47": [8.9, 2.2, 2.53], "O51": [6.68, 9.12, 9.62], "O55": [9.96, 6.22, 0.84], "O56": [0.62, 1.39, 6.23], "O62": [5.46, 1.97, 0.61], "O63": [3.08, 10.78, 4.88], "O64": [8.2, 2.96, 4.92], "O65": [6.68, 4.63, 6.56], "O69": [1.25, 6.97, 1.88], "O72": [2.98, 8.8, 6.56], "O74": [4.07, 8.16, 9.01], "O77": [8.05, 0.77, 10.53], "O81": [4.45, 10.5, 10.92], "O94": [9.0, 0.72, 5.49], "O98": [2.73, 1.25, 7.52], "O99": [10.53, 8.42, 3.9], "O103": [9.31, 8.44, 9.39], "O105": [8.42, 7.53, 2.53], "O108": [1.06, 8.81, 11.11], "O109": [10.81, 3.81, 1.4], "Co112": [0.66, 6.66, 10.94]}}, {"charge": "−3", "unpaired_electrons": 2, "carriers": "on or beside the defect", "lowest_of_the_charges_tried_at_fermi_levels": "above 5.30 eV", "formation_energy_in_r2scan_ev": 15.77, "correction_included_in_hse06_ev": 1.57, "bonds_of_the_added_Co": "O at 1.98, O at 1.98, O at 1.98, O at 2.05 Å", "atoms_with_most_spin": [{"atom": "Co112", "spin": 2.08}, {"atom": "Hf37", "spin": -0.11, "from_the_added_atom_angstrom": 2.9, "bonds": "O at 2.05, O at 2.09, O at 2.10, O at 2.10, O at 2.13, O at 2.14 Å"}], "other_minima": [{"uncorrected_energy_over_this_in_hse06_ev": 0.31, "unpaired_electrons": 4, "carriers": "some trapped elsewhere in the film"}], "unpaired_electrons_tried_in_either_method": [0, 2, 4], "starts": {"HSE06": 2, "r²SCAN": 15}, "largest_force_ev_per_angstrom": 0.026, "relaxed_positions_of_atoms_that_moved_over_0.15_angstrom": {"Al2": [1.57, 8.18, 5.33], "Al5": [3.89, 1.06, 1.13], "Al6": [1.16, 1.1, 4.52], "Al13": [8.96, 1.55, 7.09], "Al15": [5.59, 8.43, 8.23], "Al16": [3.52, 0.84, 9.14], "Al17": [7.43, 7.2, 6.71], "Al18": [1.81, 2.52, 7.03], "Al19": [4.33, 10.01, 5.89], "Al21": [8.36, 9.28, 2.26], "Al25": [7.47, 3.22, 2.31], "Al27": [9.48, 9.53, 5.15], "Hf30": [3.12, 8.76, -0.26], "Hf33": [10.23, 10.51, 10.42], "Hf36": [10.38, 6.71, 2.83], "Hf39": [2.56, 6.85, 8.28], "Hf40": [10.17, 8.02, 7.73], "Hf41": [1.3, 2.65, 10.59], "O43": [1.94, 0.01, 9.47], "O44": [5.95, 7.1, 2.93], "O45": [2.31, 8.68, 3.86], "O47": [8.93, 2.23, 2.58], "O49": [1.06, 3.08, 8.48], "O50": [11.29, 6.39, 8.45], "O51": [6.62, 9.07, 9.65], "O55": [9.88, 6.2, 0.96], "O56": [0.68, 1.35, 6.22], "O59": [2.51, 2.1, 1.32], "O60": [0.3, 9.0, 6.35], "O62": [5.41, 1.91, 0.56], "O63": [3.17, 10.96, 4.75], "O64": [8.12, 2.98, 4.93], "O65": [6.69, 4.68, 6.61], "O66": [4.33, 0.62, 2.76], "O69": [1.26, 7.11, 2.03], "O70": [2.18, 4.37, 0.22], "O71": [8.43, 10.14, 3.77], "O72": [2.84, 9.02, 6.48], "O74": [3.98, 8.18, 8.95], "O75": [5.16, 10.06, 7.55], "O76": [9.79, 9.66, 1.34], "O77": [8.02, 0.74, 10.54], "O80": [6.95, 6.72, 0.17], "O81": [4.43, 10.46, 10.86], "O88": [10.59, 4.63, 6.15], "O90": [10.86, 1.39, 0.39], "O91": [6.61, 1.91, 3.18], "O92": [1.6, 6.6, 6.19], "O94": [8.99, 0.73, 5.53], "O95": [8.6, 8.61, 6.43], "O96": [2.54, 6.68, 10.32], "O98": [2.83, 1.14, 7.47], "O99": [10.58, 8.42, 4.09], "O100": [6.84, 7.08, 8.39], "O102": [6.62, 4.67, 2.95], "O103": [9.27, 8.49, 9.44], "O105": [8.47, 7.59, 2.64], "O106": [5.75, 7.85, 6.46], "O109": [10.82, 3.77, 1.33], "O111": [4.82, 9.0, 4.44], "Co112": [0.96, 6.04, 11.46]}}]}